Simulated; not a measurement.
{"formula": "Cs2LiCu2Br6", "space_group": "C2/m", "property": "relaxed structure and formation energy", "method": {"name": "r²SCAN+U+rVV10 (U = 3 eV on Cu)", "program": "dft", "known_error": "On oxides, oxysalts and halides of mono- and divalent Cu in our tests, each left out of the fit of its elements' energies, it missed measured formation enthalpies by 0.02 eV per atom on average. Its competing phases and elements may have used any of our builds. Put on one zero, their energies agreed within 0.13 meV per atom in nine of ten, but about one magnetic run in fifty ended in another state."}, "notes": ["The hull is built from a list of measured and predicted phases of these elements, in the same method. Most of those were relaxed by a learned potential and then loosely by DFT, which in a few left the potential's cell as it was.", "The energies of the metals with a U, and of O₂, F₂ and Cl₂, each have a shift that is fitted to measured formation enthalpies.", "A label such as Br1 counts that element's sites, in the structure's order.", "The formation energy is relative to bcc Cs, bcc Li, Cu's fitted energy and solid Br₂.", "Our list of phases has no other structure of this formula, so none was compared.", "Its gap is called direct or indirect in the zone of the magnetic cell, which is 4 times as large as the crystal's primitive cell and folds its bands.", "r²SCAN+U+rVV10 can choose the wrong magnetic order, or give one to a crystal that really has none."], "caution": "Some of these results are doubtful; see the notes after them.", "values": {"formation_energy_eV_per_atom": -1.281, "energy_above_hull_meV_per_atom": 23, "band_gap_eV": 0.23, "gap_is_direct": false, "least_direct_gap_eV": 0.29, "density_g_per_cm3": 4.43, "volume_Å3_per_atom": 29.96, "magnetic_order": "antiferromagnetic", "kind_of_order_is_decided_in_this_method": false, "net_moment_μB_per_formula_unit": 0.0, "dimensions_of_bonding": 3, "is_polar": false, "nearest_neighbours_Å": {"Cu–Br": 2.38, "Li–Br": 2.67, "Cs–Br": 3.76}, "neighbours": {"Cs": "11 Br at 3.76 to 3.98 Å and 1 Cu at 3.89 Å", "Li": "6 Br (4 at 2.67 and 2 at 2.80 Å) [LiBr₆ octahedron, angles 85 to 95°]", "Cu": "4 Br (2 at 2.38, 1 at 2.43 and 1 at 2.44 Å) and 1 Cu at 2.65 Å [CuBr₄ tetrahedron, angles 104 to 125°]", "Br1": "2 Cu at 2.43 and 2.44 Å (66° apart), 1 Li at 2.80 Å and 3 Cs (2 at 3.93 and 1 at 3.98 Å)", "Br2": "1 Cu at 2.38 Å, 1 Li at 2.67 Å and 4 Cs at 3.76 to 3.87 Å"}, "lowest_mixture_of_other_formulas": [{"formula": "CsCuBr3", "space_group": "C222_1", "share_of_atoms": 0.455, "formation_energy_eV_per_atom": -1.125, "structure_is_from": "the Materials Project"}, {"formula": "Cs3Cu2Br5", "space_group": "Pnma", "share_of_atoms": 0.227, "formation_energy_eV_per_atom": -1.463, "structure_is_from": "the Materials Project"}, {"formula": "LiBr", "space_group": "Fm-3m", "share_of_atoms": 0.182, "formation_energy_eV_per_atom": -1.736, "structure_is_from": "the Materials Project"}, {"formula": "CsCu2Br3", "space_group": "Cmcm", "share_of_atoms": 0.136, "formation_energy_eV_per_atom": -1.062, "structure_is_from": "the Materials Project"}], "energy_above_that_mixture_meV_per_atom": 23}, "structure": {"cell": {"a": 13.073, "b": 7.845, "c": 8.724, "beta": 132.55}, "sites": [["Cs", "4i", 0.2393, 0, 0.7592], ["Li", "2a", 0, 0, 0], ["Cu", "4i", 0.5147, 0, 0.3639], ["Br", "4i", 0.2894, 0, 0.2627], ["Br", "8j", 0.0231, 0.2304, 0.2466]], "relaxed_in": "r²SCAN+U+rVV10 (U = 3 eV on Cu)", "before_relaxation": {"source": "a calculated one from the Alexandria database", "space_group": "C2/m", "cell": {"a": 13.818, "b": 7.425, "c": 8.417, "beta": 117.06}, "sites": [["Cs", "4i", 0.2111, 0, 0.6973], ["Li", "2a", 0, 0, 0], ["Cu", "4i", 0.4296, 0, 0.2295], ["Br", "4i", 0.2477, 0, 0.1669], ["Br", "8j", 0.0358, 0.2418, 0.2648]]}}, "notes_on_the_results": {"notes": ["DFT reaches this structure both by itself and after a learned potential has taken the relaxation's first steps. No distortion of lower symmetry was looked for, except any that an order of spins or orbitals brings, so the crystal may be unstable against one.", "The lowest orders lie so close that the rougher and the final runs rank them differently, so the kind of order isn't decided.", "The crystal's relaxation moved far from the starting structure.", "Through its 6 Br, Li shares corners with 8 Cu. Through its 4 Br, Cu shares an edge with 1 Cu, and corners with 4 Li. That count leaves out Cs.", "Occupations of the d shells' natural orbitals, out of 1 for each spin, with U = 3 eV on Cu: Cu, majority 1.00 × 3, 0.99 × 2 and minority 1.00 × 2, 0.99 × 2, 0.76.", "The electrons with a U may settle in several states, and this is the lowest that a search found in this cell.", "Where a spin is spread over several atoms, as here, the gap in r²SCAN+U+rVV10 was mostly from a tenth to nearly all of HSE06's in our tests."]}, "run_times": {"relaxation_and_ground_state": ["The learned potential PET-MAD, first guess at the structure, which DFT may not use (11 atoms): 19 s on 4 vCPUs (AMD EPYC).", "r²SCAN+U+rVV10 single point, 2 runs (11 atoms, 3×3×3 k-mesh, spin-polarised): 51 to 69 s each on 4 vCPUs (Intel Xeon).", "r²SCAN+U+rVV10 search for the lowest filling of the orbitals, 3 runs (11 atoms, spin-polarised, light settings): from 27 s to 92 s (both of those: 8 k-points) on 4 vCPUs (Intel Xeon), summing to 3.5 min.", "r²SCAN+U+rVV10 search for the lowest filling of the orbitals (44 atoms, 2 k-points, spin-polarised, light settings): 37 s on 16 vCPUs (Intel Xeon).", "r²SCAN+U+rVV10 relaxation, 15 runs (spin-polarised): from 9 s (11 atoms, 48 k-points, 2 steps) to 10 min (22 atoms, 75 k-points, 22 steps) on 16 vCPUs (Intel Xeon), summing to 37 min.", "r²SCAN+U+rVV10 single point, 3 runs (11 atoms): from 13 s (60 k-points, light settings) to 19 s (3×3×3 k-mesh, spin-polarised) on 4 vCPUs (Intel Xeon), summing to 48 s.", "r²SCAN+U+rVV10 single point, 59 runs: from 7 s (11 atoms, 60 k-points, spin-polarised, light settings) to 93 s (44 atoms, 16 k-points, spin-polarised, light settings) on 16 vCPUs (Intel Xeon), summing to 22 min.", "r²SCAN+U+rVV10 single point with band energies, 3 runs (44 atoms, 96 k-points, spin-polarised): from 3.5 min (bands at 15 k-points) to 6.2 min (bands at 79 k-points) on 16 vCPUs (Intel Xeon), summing to 14 min.", "Together these used 20 vCPU-hours."]}}